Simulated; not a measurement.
{"formula": "Ca2MnNb2O8", "space_group": "C2/c", "property": "electronic permittivity and Born charges", "method": {"name": "HSE06 perturbation theory, with the ions held, on the structure from r²SCAN+U (U = 1.7 eV on Mn), in its magnetic order and averaged over that order's domains", "program": "dft", "known_error": "In our tests of HSE06 on 15 magnetic insulators, beside four in which it gave no value or didn't finish, the electronic permittivity was typically 6% from the measured one, and no crystal's mean error was much over 10%, except in two compounds of Eu, whose values were 20 and 51% too high."}, "notes": ["The indices and the reflectance, at normal incidence, hold well below the gap and above the vibrations, and the polarisability is by Clausius and Mossotti's relation. A single permittivity is a mean over directions, and the single index and the reflectance follow from the mean electronic permittivity. The principal indices are listed lowest first, and the birefringence is their spread.", "Tensors have x along a and y in the plane of a and b, and a Born tensor is that of the atom at its site's listed position, with a row for each direction of the field. An element's sites are numbered in the structure's order.", "The structure's stability wasn't tested in HSE06.", "The remaining notes are on the crystal's structure and ground state.", "In our tests on oxides of divalent Mn or Ni, the gap in r²SCAN with a U was mostly too narrow, by up to 1.8 eV.", "r²SCAN+U can choose the wrong magnetic order, or give one to a crystal that really has none."], "values": {"electronic_permittivity": 4.1, "refractive_index": 2.03, "principal_refractive_indices": [1.978, 2.012, 2.086], "birefringence": 0.108, "reflectance_below_the_gap": 0.115, "electronic_polarisability_Å3_per_formula_unit": 19.8, "electronic_permittivity_tensor": [[3.95, 0, 0.12], [0, 4.05, 0], [0.12, 0, 4.31]], "born_charges_e": [{"site": "Ca", "mean": 2.54, "tensor": [[2.59, -0.06, 0.02], [-0.22, 2.56, -0.16], [0.09, 0.24, 2.49]]}, {"site": "Mn", "mean": 2.79, "tensor": [[2.82, 0, 0.11], [0, 2.88, 0], [0.04, 0, 2.68]]}, {"site": "Nb", "mean": 5.47, "tensor": [[4.91, -0.07, 0.3], [-0.17, 5.31, 0.23], [0.44, -0.35, 6.18]]}, {"site": "O1", "mean": -2.29, "tensor": [[-2.24, -1.22, -0.88], [-1.05, -2.59, -0.73], [-0.85, -0.73, -2.05]]}, {"site": "O2", "mean": -2.39, "tensor": [[-1.68, -0.49, 0.49], [-0.32, -2.15, -0.8], [0.52, -0.7, -3.34]]}, {"site": "O3", "mean": -2.35, "tensor": [[-2.37, 0.12, 0.44], [0.09, -1.97, 0.48], [0.36, 0.51, -2.73]]}, {"site": "O4", "mean": -2.37, "tensor": [[-2.62, 1.07, -0.43], [1.12, -2.6, 0.29], [-0.59, 0.33, -1.87]]}]}, "structure": {"cell": {"a": 19.029, "b": 6.287, "c": 5.468, "beta": 91.53}, "sites": [["Ca", "8f", 0.2093, 0.1846, 0.2439], ["Mn", "4e", 0, 0.146, 0.25], ["Nb", "8f", 0.1132, 0.3475, 0.7571], ["O", "8f", 0.0581, 0.1506, 0.5905], ["O", "8f", 0.0721, 0.3757, 0.0889], ["O", "8f", 0.1842, 0.4406, 0.51], ["O", "8f", 0.1843, 0.1481, 0.8453]], "relaxed_in": "r²SCAN+U (U = 1.7 eV on Mn)", "starting_structure": "a calculated one from the Materials Project"}, "ground_state": {"method": "r²SCAN+U", "program": "dft", "energy_above_hull_meV_per_atom": 70, "magnetic_order": "antiferromagnetic"}, "run_times": {"this_property": ["HSE06 single point (52 atoms, 8 k-points, spin-polarised): 64 s on 16 vCPUs (AMD EPYC).", "HSE06 DFPT permittivity and Born charges with their ground state (52 atoms, 8 k-points, further k-points of its own for the field's response, spin-polarised): 13 min on 32 vCPUs (AMD EPYC).", "Together these used 7.4 vCPU-hours."]}}